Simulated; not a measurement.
{"formula": "Cu3ReCl2F6", "space_group": "C2/m", "property": "relaxed structure and formation energy", "method": {"name": "r²SCAN+rVV10", "program": "dft", "known_error": "On layered crystals in our tests, it missed measured formation enthalpies by 0.08 eV per atom and volumes by 1.9% on average; but in 131 F-rich crystals, r²SCAN+rVV10, mostly without a U, made every volume smaller than the measured one, by 6% on average. Its competing phases and elements may have used any of our builds. Put on one zero, their energies agreed within 0.13 meV per atom in nine of ten, but about one magnetic run in fifty ended in another state."}, "notes": ["A learned potential took the relaxation's first steps, and DFT finished it. No distortion of lower symmetry was looked for, except any that an order of spins or orbitals brings, so the crystal may be unstable against one.", "The values with spin–orbit coupling rest on a further run, with no atom moved and the spins started along c. All the others leave it out.", "The hull is built from a list of measured and predicted phases of these elements, in the same method. Most of those were relaxed by a learned potential and then loosely by DFT, which in a few left the potential's cell as it was.", "In our tests the cohesive energies of 22 transition metals missed by 0.4 eV per atom on average, and a compound carries its elements' errors in proportion.", "The states at the Fermi level are averaged over about 0.1 eV.", "A label such as Cu1 counts that element's sites, in the structure's order.", "The formation energy is relative to fcc Cu, hcp Re, Cl₂ molecules and F₂ molecules.", "Our list of phases has no other structure of this formula, so none was compared.", "r²SCAN binds monovalent Cu in halides too weakly against divalent Cu and the metal, by 0.3 to 0.5 eV for each Cu atom in our tests against measurement. So it makes the real CuCl, CuBr and CuI unstable, and halides with less Cu too stable.", "Without a U, r²SCAN+rVV10 can turn an insulating oxide or halide with moments into a metal.", "The magnetic orders were compared without spin–orbit coupling, which is strong on Re, and can change which is lowest.", "r²SCAN+rVV10 can give a metal moments that are too large, or that the real one lacks, and can choose the wrong order."], "values": {"formation_energy_eV_per_atom": -1.59, "energy_above_hull_meV_per_atom": 35, "cohesive_energy_eV_per_atom": 3.95, "band_gap_eV": 0.0, "states_at_fermi_level_per_eV_per_atom": 0.32, "unenhanced_sommerfeld_coefficient_mJ_per_K2_per_mol_of_atoms": 0.76, "density_g_per_cm3": 5.27, "volume_Å3_per_atom": 14.76, "magnetic_order": "ferrimagnetic", "kind_of_order_is_decided_in_this_method": true, "net_moment_μB_per_formula_unit": 2.0, "formation_energy_with_spin_orbit_eV_per_atom": -1.586, "band_gap_with_spin_orbit_eV": 0.0, "states_at_fermi_level_with_spin_orbit_per_eV_per_atom": 0.32, "dimensions_of_bonding": 3, "is_polar": false, "nearest_neighbours_Å": {"Re–F": 1.92, "Cu–F": 2.02, "Cu–Cl": 2.15}, "neighbours": {"Cu1": "4 F at 2.02 Å and 2 Cl at 2.74 Å [CuF₄Cl₂ octahedron, angles 79 to 101°]", "Cu2": "2 Cl at 2.15 Å (180° apart), 2 F at 2.48 Å and 2 Cu at 2.90 Å [CuCl₂F₂, flat, with angles of 84, 96 and 180°; 2 more F at 2.86 Å]", "Re": "6 F (2 at 1.92 and 4 at 1.96 Å) [ReF₆ octahedron, angles 85 to 95°]", "Cl": "3 Cu (2 at 2.15 and 1 at 2.74 Å, the nearest two 85° apart)", "F1": "1 Re at 1.92 Å and 2 Cu at 2.48 Å", "F2": "1 Re at 1.96 Å and 1 Cu at 2.02 Å (Re–F–Cu 135°)"}, "shortest_distances_of_other_pairs_Å": {"Cu–Re": 3.67}, "lowest_mixture_of_other_formulas": [{"formula": "ReF4", "space_group": "P-1", "share_of_atoms": 0.417, "formation_energy_eV_per_atom": -2.28, "structure_is_from": "our own calculations"}, {"formula": "Cu3Cl4", "space_group": "I-42m", "share_of_atoms": 0.292, "formation_energy_eV_per_atom": -0.725, "structure_is_from": "OQMD"}, {"formula": "CuF2", "space_group": "P2_1/c", "share_of_atoms": 0.25, "formation_energy_eV_per_atom": -1.855, "structure_is_from": "the Materials Project"}, {"formula": "Cu", "share_of_atoms": 0.042}], "energy_above_that_mixture_meV_per_atom": 35}, "structure": {"cell": {"a": 13.493, "b": 5.791, "c": 4.534, "beta": 91.05}, "sites": [["Cu", "2a", 0, 0, 0], ["Cu", "4f", 0.25, 0.25, 0.5], ["Re", "2d", 0, 0.5, 0.5], ["Cl", "4i", 0.1944, 0, 0.1881], ["F", "4i", 0.3801, 0, 0.7227], ["F", "8j", 0.056, 0.2497, 0.7414]], "relaxed_in": "r²SCAN+rVV10", "before_relaxation": {"source": "a calculated one from the Alexandria database", "space_group": "C2/m", "cell": {"a": 14.632, "b": 5.78, "c": 4.799, "beta": 94.3}, "sites": [["Cu", "2a", 0, 0, 0], ["Cu", "4f", 0.25, 0.25, 0.5], ["Re", "2d", 0, 0.5, 0.5], ["Cl", "4i", 0.196, 0, 0.1995], ["F", "4i", 0.3874, 0, 0.6859], ["F", "8j", 0.0499, 0.2514, 0.7491]]}}, "notes_on_the_results": {"notes": ["Through its 2 Cl and 4 F, Cu1 shares corners with 4 Cu (Cu–Cl–Cu 122°) and 4 Re. Through its 2 Cl and 2 F, Cu2 shares edges with 2 Cu, and corners with 2 Cu (Cu–Cl–Cu 122°) and 2 Re. Through its 6 F, Re shares corners with 8 Cu.", "Its Fermi level lies about 0.3 eV below a gap of about 1.4 eV, with 1 hole between them for every 12 atoms."]}, "run_times": {"relaxation_and_ground_state": ["The learned potential PET-MAD, first guess at the structure, which DFT may not use (12 atoms): 18 s on 4 vCPUs (AMD EPYC).", "r²SCAN+rVV10 single point, 2 runs (12 atoms): 19 s (120 k-points, light settings) and 23 s (48 k-points, spin-polarised) on 4 vCPUs (Intel Xeon).", "r²SCAN+rVV10 single point, 28 runs (spin-polarised): from 7 s (12 atoms, 120 k-points, light settings) to 43 s (12 atoms, 540 k-points) on 16 vCPUs (Intel Xeon), summing to 8.2 min.", "r²SCAN+rVV10 relaxation, 5 runs (spin-polarised): from 34 s (12 atoms, 216 k-points, 8 steps) to 1.7 min (24 atoms, 112 k-points, 7 steps) on 16 vCPUs, summing to 5.8 min.", "r²SCAN+rVV10 single point with band energies, 2 runs (12 atoms, 540 k-points, spin-polarised): 31 s (bands at 15 k-points) and 42 s (bands at 320 k-points) on 16 vCPUs (Intel Xeon).", "r²SCAN+rVV10 single point with density of states (12 atoms, 120 k-points, 960-point k-mesh for the density of states, spin-polarised): 25 s on 16 vCPUs (Intel Xeon).", "r²SCAN+rVV10+SOC single point with density of states (12 atoms, 120 k-points, 960-point k-mesh for the density of states): 82 s on 16 vCPUs (Intel Xeon).", "Together these used 4.6 vCPU-hours."]}}